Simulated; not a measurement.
{"title": "SbH* → Sb* + H*, bridging neighbouring atoms of two dimers in one row (Si and Si) on Si₀.₅Ge₀.₅(001)-2×1, strained to the lattice of Si (−2.0%)", "sort": "decomposition of an adsorbed fragment", "process": "epitaxy on Si₀.₅Ge₀.₅ from the vapour, or its doping, pretreatment or contamination", "equation": "SbH* → Sb* + H*", "surface": "Si₀.₅Ge₀.₅(001)-2×1, strained to the lattice of Si (−2.0%): rows of dimers, eight to a cell. It is clean but for the reacting site. The site is neighbouring atoms of two dimers in one row (Si and Si), which the group bridges. In the equation, * marks a group on the surface.", "series": [{"series": "decomposition of an adsorbed fragment, as the reaction changes (crystal: Si₀.₅Ge₀.₅; face: (001)-2×1; cover of the other sites: none; strain: that of growth on Si; bridging neighbouring atoms of two dimers in one row (Si and Si))", "what_changes": "the reaction", "here": "SbH* → Sb* + H*"}, {"series": "decomposition of an adsorbed fragment, as the crystal changes (reaction: SbH* → Sb* + H*; face: (001)-2×1; cover of the other sites: none; strain: that of growth on Si; bridging neighbouring atoms of two dimers in one row (Si and Si))", "what_changes": "the crystal", "here": "Si₀.₅Ge₀.₅"}, {"series": "decomposition of an adsorbed fragment, as the site changes (reaction: SbH* → Sb* + H*; crystal: Si₀.₅Ge₀.₅; face: (001)-2×1; cover of the other sites: none; strain: that of growth on Si)", "what_changes": "the site", "here": "bridging neighbouring atoms of two dimers in one row (Si and Si)"}], "method": {"slab": "The slab has 7 atomic layers, and was built, before its strain, at the weighted mean of the r²SCAN+rVV10 lattice constants of Si and Ge. Its atoms are in one fixed random arrangement, apart from the site's, and other arrangements would give other values. Its lowest two layers are held, as is the underside's ending of H. The top's reconstruction and cover were chosen, and weren't tested against others. For this record DFT relaxed all but the 64 held atoms of the slab's 146 (Ge₅₆Si₅₆SbH₃₃), in a periodic cell of 15.37 by 15.37 Å at 90° (2.36 nm²) that is 25 Å high.", "dft": "Plane-wave PAW DFT in our DFT code, with a cutoff of 510 eV (around which the plane waves fade out), the single k-point (0.25, 0.25), Gaussian smearing of 0.02 eV and a dipole correction. Structures were converged on r²SCAN+rVV10's own forces, to 0.03 eV/Å unless a doubt says otherwise, by our optimiser, in which a learned potential only chooses the next point. Each energy is then a single point with a search for lower electronic states, magnetic ones included. The values in HSE06-D3(BJ), rev-vdW-DF2 and RPBE are such single points on r²SCAN+rVV10's structures, and not those methods' own minima or saddles. RPBE has no dispersion term, so can put a state that dispersion binds, as it does a large adsorbed molecule, far too high.", "search": "Paths were searched with the potential PET-MAD (PET-MAD-S 1.6, learned from r²SCAN without spin), with D3(BJ) added. From 4 choices of reacting atoms it relaxed 99 poses with the bonds half made, tried to climb from 6 of them to saddles, and drove the bonds from 10 other starts, and found 11 paths, repeats included. The choices were of these sorts: the group's H moves to a surface Ge atom that is bonded to its site; the group's H moves to a surface Ge atom that is three or more bonds from its site; the group's H moves to a surface Si atom that is three or more bonds from its site. 3 of the lowest paths were then tried in DFT. The record gives one that runs downhill from the gas if there is one, and otherwise the lowest, preferring those without side reactions. Each saddle has a negative curvature in DFT, and was followed down on both sides. A lower path, or another reaction altogether, may exist.", "zero_point_terms": "They are harmonic, from the vibrations of 7 atoms at and around the reacting bonds, with all the others held. Each is for r²SCAN+rVV10's own states, and needn't suit a method whose value is between others. ", "warnings": "The optimiser's points go through the program's interface for dynamics, which can warn of a trajectory's energy whenever the search jumps to an unrelated structure. A real change of electronic state at a given structure shows against its single point, and is then listed as a doubt."}, "known_errors": ["This sort of step missed our check against measurements. Against a barrier that we estimated from the measured lifetime of SiH₃ on Si(001) and an assumed prefactor, with zero-point terms added and the lowest of our mechanisms, r²SCAN+rVV10 was 0.34 eV too low (36% of its size). On the same structures the error was 0.34 eV (37%) in HSE06-D3(BJ), 0.53 eV (56%) in rev-vdW-DF2, 0.40 eV (43%) in RPBE.", "In 94 random steps of this kind, a second search with two to four times the tries found a path more than 0.1 eV lower, or one with no barrier, in 6, where barriers averaged 1.0 eV. Six slower ones hadn't ended, and neither search can find a mechanism that wasn't among its routes.", "On our structures, mostly of non-metals, VASP's single points repeated 133 of r²SCAN+rVV10's barriers to 0.008 eV on average (1% of their mean size), and 159 reaction energies to 0.012 eV (1%). A finer k-mesh moved such values by under 0.01 eV on average (under 1%), and by 0.17 eV at most.", "Energies are electronic ones, extrapolated to no smearing, with no zero-point, thermal or entropy terms and no spin–orbit coupling. They hold for this slab and coverage, and the slab's size wasn't varied for this case."], "doubts": ["Some of these results are doubtful; see the notes after them."], "reacting_bonds": {"site_and_mechanism": "the group's H moves to a surface Ge atom that is bonded to its site", "bonds_to_form": ["H146–Ge12"], "bonds_to_break": ["Sb145–H146"]}, "outcome": "One saddle was found on the path.", "values": [{"quantity": "barrier", "definition": "The energy of the saddle less that of the surface before the step.", "eV": {"r²SCAN+rVV10": 0.6, "HSE06-D3(BJ)": 0.7, "rev-vdW-DF2": 0.58, "RPBE": 0.65}, "agreement": "The slab's 3 methods with dispersion span 0.12 eV, or 20% of r²SCAN+rVV10's value.", "zero_point_term_to_add_eV": {"r²SCAN+rVV10": -0.06}}, {"quantity": "reverse barrier", "definition": "The energy of the saddle less that of the path's end.", "eV": {"r²SCAN+rVV10": 0.73, "HSE06-D3(BJ)": 0.7, "rev-vdW-DF2": 0.54, "RPBE": 0.57}, "agreement": "The slab's 3 methods with dispersion span 0.19 eV, or 26% of r²SCAN+rVV10's value.", "zero_point_term_to_add_eV": {"r²SCAN+rVV10": -0.09}}, {"quantity": "reaction energy", "definition": "The energy of the path's end less that of the surface before the step. It's negative where the step releases energy. The product is the minimum in which this path ends, and may not be the lowest.", "eV": {"r²SCAN+rVV10": -0.14, "HSE06-D3(BJ)": 0.0, "rev-vdW-DF2": 0.04, "RPBE": 0.08}, "agreement": "The slab's 3 methods with dispersion disagree on the sign, and span 0.18 eV, or 129% of r²SCAN+rVV10's value. RPBE, without dispersion, has the opposite sign to r²SCAN+rVV10.", "zero_point_term_to_add_eV": {"r²SCAN+rVV10": 0.03}}, {"quantity": "reaction energy to the lowest product found", "definition": "The same equation's energy, to the lowest product of a separate search over sites and conformers, which a learned potential proposed and DFT relaxed. No path to that product was calculated. This case's series take this value. Its route or site, before it relaxed: the group's H moves to a surface Si atom that is three or more bonds from its site. In it Si10 is bonded to H146, Si26, Si9 and Ge22; Sb145 is bonded to Si11, Si15 and Si27; H146 is bonded to Si10.", "eV": {"r²SCAN+rVV10": -0.34, "HSE06-D3(BJ)": -0.22, "rev-vdW-DF2": -0.29, "RPBE": -0.15}, "agreement": "The slab's 3 methods with dispersion agree on the sign, and span 0.12 eV, or 35% of r²SCAN+rVV10's value. RPBE, without dispersion, has the same sign as r²SCAN+rVV10."}], "rate_constants": {"about": "log₁₀ of rates in s⁻¹ over one saddle at one site, by harmonic transition-state theory. Each takes its method's energies, and r²SCAN+rVV10's quantum vibrations of the atoms that the zero-point terms cover, with those under 50 cm⁻¹ raised to that. The spread is that of the methods with dispersion. It isn't the whole error, since tunnelling, other paths, anharmonic motion and the other atoms' entropy are left out. None is given where a barrier is too low for the theory, or from a molecule that the method binds by under 3kT. They haven't been checked against measurements, and aren't rates of growth or etching.", "tables": [{"of": "From the surface before the step over the saddle.", "rates": [{"celsius": 400, "log10_per_second": {"r²SCAN+rVV10": 8.6, "HSE06-D3(BJ)": 7.7, "rev-vdW-DF2": 8.7, "RPBE": 8.2}, "spread_in_decades": 1.0}, {"celsius": 600, "log10_per_second": {"r²SCAN+rVV10": 9.5, "HSE06-D3(BJ)": 8.9, "rev-vdW-DF2": 9.6, "RPBE": 9.2}, "spread_in_decades": 0.7}, {"celsius": 800, "log10_per_second": {"r²SCAN+rVV10": 10.1, "HSE06-D3(BJ)": 9.6, "rev-vdW-DF2": 10.2, "RPBE": 9.9}, "spread_in_decades": 0.6}, {"celsius": 1000, "log10_per_second": {"r²SCAN+rVV10": 10.5, "HSE06-D3(BJ)": 10.1, "rev-vdW-DF2": 10.6, "RPBE": 10.3}, "spread_in_decades": 0.5}]}, {"of": "Backwards from the path's end over the saddle. ", "rates": [{"celsius": 400, "log10_per_second": {"r²SCAN+rVV10": 8.2, "HSE06-D3(BJ)": 8.4, "rev-vdW-DF2": 9.6, "RPBE": 9.4}, "spread_in_decades": 1.4}, {"celsius": 600, "log10_per_second": {"r²SCAN+rVV10": 9.4, "HSE06-D3(BJ)": 9.6, "rev-vdW-DF2": 10.5, "RPBE": 10.3}, "spread_in_decades": 1.1}, {"celsius": 800, "log10_per_second": {"r²SCAN+rVV10": 10.1, "HSE06-D3(BJ)": 10.3, "rev-vdW-DF2": 11.0, "RPBE": 10.9}, "spread_in_decades": 0.9}, {"celsius": 1000, "log10_per_second": {"r²SCAN+rVV10": 10.6, "HSE06-D3(BJ)": 10.8, "rev-vdW-DF2": 11.4, "RPBE": 11.3}, "spread_in_decades": 0.8}]}]}, "notes": ["The search met a form of the surface 0.13 eV below the one that it began from, and energies count from the lower. A state that doesn't share that form may be too high by about as much.", "Some of this surface's bare mixed dimers have Si up, as a row's tilts were started alternating. ", "HSE06-D3(BJ)'s values are less sure, since the program warned of the surface before the step, the path's start, the saddle and the path's end (dispersion reference change)."], "states": {"about": "All of these are r²SCAN+rVV10's, unless a key names another method. An atom's number is its place in the cell, and a bonded neighbour is any atom within about 1.3 times the sum of the covalent radii, which at a saddle can be a mere contact. Energies count from the surface before the step, with any arriving gas far away. An imaginary wavenumber is from DFT's curvature along a direction that the optimiser's model gave, so its size is a lower limit. Stiff vibrations are the harmonic ones above 1300 cm⁻¹, of the atoms around the reacting bonds alone. Bader's charges are left out where their basins were doubtful, and on a slab with covalent bonds between like atoms, where their signs can mislead. Löwdin's are on another scale, and are too positive by the electrons that their orbitals miss, as their mean shows. A slab's gap and edges are those of the whole thin slab at its k-points, surface states and underside included, so they aren't the material's own. Those points omit Γ, so they can overstate even the slab's gap, and serve only to compare states. The dipole is the whole cell's, and is positive where its positive end is on top.", "in_order": [{"state": "the surface before the step", "is": "a minimum", "energy_eV": 0.0, "lengths_Å": {"H146–Ge12": 4.21, "Sb145–H146": 1.72}, "stiff_vibrations_per_cm": [1902], "bonded_neighbours_Å": {"Ge12": "Ge24 2.39, Ge28 2.40, Si11 2.42", "Sb145": "H146 1.72, Si11 2.66, Si15 2.68", "H146": "Sb145 1.72"}, "loewdin_charges_e": {"Ge12": 0.18, "Sb145": 0.22, "H146": -0.04, "mean of all atoms": 0.03}, "gap_eV": {"r²SCAN+rVV10": 0.77, "HSE06-D3(BJ)": 1.14}, "band_edges_from_the_vacuum_eV": {"r²SCAN+rVV10": {"highest_filled": -5.16, "lowest_empty": -4.39}, "HSE06-D3(BJ)": {"highest_filled": -5.3, "lowest_empty": -4.16}}, "dipole_e_Å": -0.13}, {"state": "the path's start", "is": "a minimum", "energy_eV": 0.0, "lengths_Å": {"H146–Ge12": 4.21, "Sb145–H146": 1.72}, "stiff_vibrations_per_cm": [1902], "bonded_neighbours_Å": {"Ge12": "Ge24 2.39, Ge28 2.40, Si11 2.42", "Sb145": "H146 1.72, Si11 2.66, Si15 2.68", "H146": "Sb145 1.72"}, "loewdin_charges_e": {"Ge12": 0.18, "Sb145": 0.22, "H146": -0.04, "mean of all atoms": 0.03}, "gap_eV": {"r²SCAN+rVV10": 0.77, "HSE06-D3(BJ)": 1.14}, "dipole_e_Å": -0.13}, {"state": "the saddle", "is": "a saddle", "energy_eV": 0.6, "lengths_Å": {"H146–Ge12": 1.86, "Sb145–H146": 1.98}, "angles_deg": {"Sb145–H146–Ge12": 117}, "imaginary_wavenumber_per_cm": 261, "bonded_neighbours_Å": {"Ge12": "H146 1.86, Si11 2.39, Ge28 2.43, Ge24 2.48, Sb145 3.27", "Sb145": "H146 1.98, Si11 2.63, Si15 2.75, Ge12 3.27", "H146": "Ge12 1.86, Sb145 1.98"}, "loewdin_charges_e": {"Ge12": 0.11, "Sb145": 0.31, "H146": -0.05, "mean of all atoms": 0.03}, "gap_eV": {"r²SCAN+rVV10": 0.67, "HSE06-D3(BJ)": 1.02}, "dipole_e_Å": -0.07}, {"state": "the path's end", "is": "a minimum", "energy_eV": -0.14, "lengths_Å": {"H146–Ge12": 1.54, "Sb145–H146": 3.6}, "stiff_vibrations_per_cm": [2049], "bonded_neighbours_Å": {"Ge12": "H146 1.54, Ge28 2.39, Ge24 2.40, Si11 2.42", "Sb145": "Si15 2.62, Si11 2.77, Ge16 2.84", "H146": "Ge12 1.54"}, "loewdin_charges_e": {"Ge12": 0.08, "Sb145": 0.19, "H146": -0.02, "mean of all atoms": 0.03}, "gap_eV": {"r²SCAN+rVV10": 0.64, "HSE06-D3(BJ)": 1.0}, "dipole_e_Å": -0.1, "other_bonds_since_the_reactants": "Ge16–Sb145 formed"}]}, "structures": {"about": "Positions in Å of the reacting groups and the atoms that hold them, with the vacuum along +z. The slab is periodic in its plane, so two bonded atoms may be printed a cell apart. The minima and saddles are r²SCAN+rVV10's.", "the path's start": "Si11 8.34 7.97 15.29; Ge12 10.72 7.71 14.88; Si15 8.51 11.35 15.26; Ge16 10.97 11.44 15.72; Ge24 11.51 5.55 14.21; Ge28 11.46 9.77 13.92; Sb145 7.45 9.71 17.10; H146 8.84 9.66 18.11", "the saddle": "Si11 8.33 7.90 15.13; Ge12 10.72 7.86 15.10; Si15 8.68 11.30 15.24; Ge16 11.13 11.51 15.61; Ge24 11.46 5.64 14.25; Ge28 11.44 9.82 13.87; Sb145 8.78 9.41 17.23; H146 10.58 8.74 16.72", "the path's end": "Si11 8.63 8.14 15.41; Ge12 11.01 7.71 15.25; Si15 8.31 11.50 15.03; Ge16 10.69 11.31 15.30; Ge24 11.48 5.63 14.14; Ge28 11.47 9.57 13.82; Sb145 8.91 10.21 17.23; H146 11.64 7.93 16.63"}, "notes_on_the_results": {"doubts": ["The program warned of the lowest product in HSE06-D3(BJ) (dispersion reference change)."]}, "run_times": ["relaxations with the learned potential PET-MAD and D3(BJ) (146 atoms): 70 s on 8 vCPUs (AMD EPYC).", "r²SCAN+rVV10 relaxation in our DFT code, with the learned potential PET-MAD choosing the steps, 9 runs (146 to 149 atoms): 129 to 1,039 s each on 16 vCPUs (AMD EPYC, Intel Xeon).", "r²SCAN+rVV10 single point in our DFT code, with a search for lower electronic states, 10 runs (146 atoms): 227 to 931 s each on 16 vCPUs (AMD EPYC, AMD EPYC 9755, Intel Xeon).", "search for the step's paths with the learned potential PET-MAD and D3(BJ) (146 atoms): 1,503 s on 16 vCPUs (AMD EPYC).", "r²SCAN+rVV10 search for saddles and their ends in our DFT code, with the learned potential PET-MAD choosing the steps (146 atoms): 1,818 s on 16 vCPUs (AMD EPYC).", "rev-vdW-DF2 single point in our DFT code, with a search for lower electronic states, 2 runs (146 atoms): 231 to 446 s each on 16 vCPUs (AMD EPYC, Intel Xeon).", "RPBE single point in our DFT code, with a search for lower electronic states, 2 runs (146 atoms): 195 to 220 s each on 16 vCPUs (AMD EPYC, Intel Xeon).", "HSE06-D3(BJ) single point in our DFT code, with a search for lower electronic states (146 atoms): 33 s on one H100.", "rev-vdW-DF2 single points on 3 structures in our DFT code, with a search for lower electronic states (146 atoms): 393 s on 16 vCPUs (AMD EPYC).", "RPBE single points on 3 structures in our DFT code, with a search for lower electronic states (146 atoms): 411 s on 16 vCPUs (AMD EPYC).", "HSE06-D3(BJ) single points on 3 structures in our DFT code, with a search for lower electronic states (146 atoms): 87 s on one H100.", "r²SCAN+rVV10 force constants by finite differences in our DFT code, 4 runs (146 atoms): 1,214 to 9,319 s each on 16 vCPUs (Intel Xeon, Intel Xeon 6975P-C).", "search for the lowest product with the learned potential PET-MAD and D3(BJ) (146 atoms): 385 s on 16 vCPUs (AMD EPYC).", "HSE06-D3(BJ) single point in our DFT code, with a search for lower electronic states (146 atoms): 1,542 s on 16 vCPUs (AMD EPYC 9755)."]}